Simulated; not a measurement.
{"formula": "BaLa2In2O7", "space_group": "P4_2/mnm", "property": "point defect", "of": {"defect": "O vacancy", "site": ["O", "8j", 0.3136, 0.3136, 0.29]}, "method": {"name": "DD-RSH-CAM supercell at one k-point, with the atoms held where r²SCAN left them after a search in PBEsol, and corrected for its size", "program": "VASP 6.6.1, with our DFT code for the band gap and the permittivities, and pydefect 0.10.1 for the correction", "known_error": "Seven anion vacancies' levels were 0.2 eV from measured ones on average."}, "notes": ["The exact exchange is cut off at 7.1 Å, the radius of a sphere of the supercell's volume, but the nearest images lie only 8.4 Å apart. A bond's or an ion's electrons spread over an Å or two, so they partly exchange with their own copies, which lowers the valence band, and can put a level in DD-RSH-CAM too high in the gap by perhaps 0.2 eV.", "The remaining notes are on the crystal's structure and ground state.", "The gap in r²SCAN is typically 20 to 30% too narrow, by our tests."], "caution": "Some of these results are doubtful; see the notes after them.", "values": {"stable_charges": null, "transition_levels": null}, "structure": {"cell": {"a": 5.942, "c": 20.798}, "sites": [["Ba", "4f", 0.2421, 0.2421, 0], ["La", "8j", 0.2257, 0.2257, 0.1846], ["In", "8j", 0.2424, 0.2424, 0.3989], ["O", "4e", 0, 0, 0.0914], ["O", "4e", 0, 0, 0.3679], ["O", "4g", 0.2969, 0.7031, 0], ["O", "8h", 0, 0.5, 0.1131], ["O", "8j", 0.3136, 0.3136, 0.29]], "relaxed_in": "r²SCAN", "starting_structure": "a measured one from the Crystallography Open Database"}, "ground_state": {"method": "r²SCAN", "program": "our DFT code", "energy_above_hull_meV_per_atom": 0, "magnetic_order": "none"}, "notes_on_the_results": {"notes": ["Charges from +2 to 0 were calculated, in a supercell of 96 atoms whose images lie 8.4 Å apart. There, at one mean-value k-point, away from Γ, VASP relaxed eight defect structures with PBEsol, and then, with r²SCAN, the best at each charge that the defect held. A relaxation stops, often at its first step in the second functional, once it is predicted to gain under 4 meV more in the first or 8 meV in the second, and that gain is counted. One that runs out of steps may have up to 50 meV left. The size correction (after Kumagai and Oba) uses a static permittivity of 22. Of three sites it is on the one that is lowest at a charge of +2, by 0.32 and 0.42 eV in PBEsol. Its other charges were started only there, and on another site its levels may differ. Of the five sites that O has, only three were calculated.", "VASP then ran DD-RSH-CAM on three of the defect's structures and on the perfect cell, with the atoms held. Those are the states that were stable in r²SCAN or might become so, and the hybrid hasn't tested any other charge. The valence-band top is the perfect cell's highest level, moved by r²SCAN's step from its k-point to the true top, and the gap of 5.2 eV is DD-RSH-CAM's by our DFT code. DD-RSH-CAM's share of exact exchange falls from 100% at short range to 23% at long range, which is the inverse of the crystal's electronic permittivity, and is half way between at 0.3 Å.", "Its levels in DD-RSH-CAM aren't settled, since the exact exchange reaches too far for a supercell of this shape.", "Counting from the valence-band top, the study from r²SCAN's energies, in HSE06's gap of 4.1 eV, has (+2/+1) at 2.79 eV; (+1/0) at 3.30 eV. That puts (+2/+1) 1.29 eV and (+1/0) 0.78 eV below HSE06's conduction-band bottom.", "These further numbers aren't settled. By DD-RSH-CAM's own states, at +2, +1 and 0, (+2/+1) lies 1.49 eV below the conduction-band bottom, and (+1/0) lies 0.97 eV below the conduction-band bottom."]}, "run_times": {"this_property": ["Our DFT code, r²SCAN DFPT permittivity and Born charges with their ground state (48 atoms, 16 k-points, further k-points of its own for the field's response): 76 s on 16 vCPUs (AMD EPYC).", "Our DFT code, RPA@r²SCAN dielectric matrix at one q-point with its ground state (48 atoms, 2 k-points, 3,063 empty bands, 100 eV screening cutoff): 5.1 min on 16 vCPUs (AMD EPYC).", "Our DFT code, DD-RSH-CAM single point (48 atoms, 16 k-points): 3.6 min on 32 vCPUs (AMD EPYC).", "Our DFT code, DD-RSH-CAM's screened stand-in single point with band energies (48 atoms, 16 k-points, bands at 1 k-point): 4.5 min on 32 vCPUs (AMD EPYC).", "Our DFT code, r²SCAN single point (48 atoms, 16 k-points): 24 s on 4 vCPUs (AMD EPYC).", "Our DFT code, HSE06 single point with band energies (48 atoms, 16 k-points, bands at 1 k-point): 5.1 min on 32 vCPUs (AMD EPYC).", "Our DFT code, r²SCAN single point with band energies (48 atoms, 36 k-points, bands at 4 k-points): 16 s on 16 vCPUs (AMD EPYC).", "Our DFT code, r²SCAN DFPT Γ-point phonons, permittivity and Born charges with their ground state (48 atoms, 16 k-points, further k-points of its own for the field's response): 3.8 min on 16 vCPUs (AMD EPYC).", "pydefect, finite-size charge corrections, 10 runs: 2 to 4 s each on 4 vCPUs (AMD EPYC), summing to 30 s.", "Its runs, timed or not, include those on the perfect crystal, and the semilocal search for the defect's structures."]}}